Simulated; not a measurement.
{"material": "Sc2RuIn", "structure_type": "space group P4/mmm", "space_group": "P4/mmm (123)", "method": "Plane-wave PAW DFT, on a perfect, fully ordered crystal. r²SCAN, PBEsol and RPBE each relaxed it at 0 K within its space group, and searched its primitive cell for a lower electronic or magnetic state. Each keeps its own lattice. The main method is r²SCAN, whose lattice and moments any further method takes, with no such search. Spin–orbit coupling is left out unless it's named. The linearised Boltzmann equation was solved with harmonic phonons and their couplings from density-functional perturbation theory. It leaves out thermal expansion, anharmonicity, defects, and scattering by other electrons or by spins. A mean resistivity is that of the mean conductivity. A mean free path is the Fermi surface's ρλ over the resistivity, unless it's weighted by the current.", "lab_check": "This method missed its lab check. At room temperature the main method differed from the measured phonon-limited resistivities of 10 compounds by a factor of 1.6 on average (7 too low). Studies of one compound can differ by 70%. It differed from 16 less certain values, most of which include defects' resistance, by a factor of 1.9 on average (15 too low).", "conventional_cell_by_method": {"r²SCAN": {"a_A": 3.2965, "c_A": 7.1168}, "PBEsol": {"a_A": 3.259, "c_A": 7.0867}, "RPBE": {"a_A": 3.3252, "c_A": 7.3283}}, "primitive_cell_in_r²SCAN": {"vectors_A": [[3.2965, 0.0, 0.0], [0.0, 3.2965, 0.0], [0.0, 0.0, 7.1168]], "fractional_sites": [["Sc", 0.0, 0.0, 0.2117], ["Sc", 0.0, 0.0, 0.7883], ["Ru", 0.5, 0.5, 0.0], ["In", 0.5, 0.5, 0.5]]}, "by_method": {"r²SCAN": {"resistivity_uohm_cm": {"295 K": {"along a": 18.0, "along c": 8.85, "mean": 13.4}, "373 K": {"along a": 23.2, "along c": 11.4, "mean": 17.3}, "673 K": {"along a": 42.7, "along c": 21.2, "mean": 31.9}}, "at_295_K": {"mean_free_path_nm": {"along a": 13.1, "along c": 14.0}, "current_weighted_mean_free_path_nm": {"along a": 14.1, "along c": 14.4}}, "on_the_0_K_Fermi_surface": {"electron_phonon_coupling": 0.207, "transport_coupling": {"along a": 0.231, "along c": 0.221}, "log_mean_phonon_meV": 15.9, "squared_plasma_energy_eV2": {"along a": 13.9, "along c": 28.4}}}, "PBEsol": {"resistivity_uohm_cm": {"295 K": {"along a": 17.1, "along c": 9.65, "mean": 13.6}, "373 K": {"along a": 22.0, "along c": 12.4, "mean": 17.5}, "673 K": {"along a": 40.5, "along c": 23.2, "mean": 32.4}}, "at_295_K": {"mean_free_path_nm": {"along a": 12.5, "along c": 12.2}, "current_weighted_mean_free_path_nm": {"along a": 13.8, "along c": 12.5}}, "on_the_0_K_Fermi_surface": {"electron_phonon_coupling": 0.211, "transport_coupling": {"along a": 0.226, "along c": 0.23}, "log_mean_phonon_meV": 15.9, "squared_plasma_energy_eV2": {"along a": 14.1, "along c": 27.2}}}, "RPBE": {"resistivity_uohm_cm": {"295 K": {"along a": 19.0, "along c": 9.66, "mean": 14.4}, "373 K": {"along a": 24.4, "along c": 12.5, "mean": 18.5}, "673 K": {"along a": 44.7, "along c": 23.3, "mean": 34.2}}, "at_295_K": {"mean_free_path_nm": {"along a": 12.3, "along c": 12.7}, "current_weighted_mean_free_path_nm": {"along a": 13.4, "along c": 13.0}}, "on_the_0_K_Fermi_surface": {"electron_phonon_coupling": 0.206, "transport_coupling": {"along a": 0.226, "along c": 0.214}, "log_mean_phonon_meV": 15.2, "squared_plasma_energy_eV2": {"along a": 12.8, "along c": 25.4}}}, "r²SCAN with spin–orbit coupling": {"resistivity_uohm_cm": {"295 K": {"along a": 18.9, "along c": 8.97, "mean": 13.8}, "373 K": {"along a": 24.4, "along c": 11.6, "mean": 17.8}, "673 K": {"along a": 44.8, "along c": 21.5, "mean": 32.9}}, "at_295_K": {"mean_free_path_nm": {"along a": 12.6, "along c": 13.9}, "current_weighted_mean_free_path_nm": {"along a": 13.5, "along c": 14.3}}, "on_the_0_K_Fermi_surface": {"electron_phonon_coupling": 0.208, "transport_coupling": {"along a": 0.234, "along c": 0.221}, "log_mean_phonon_meV": 15.8, "squared_plasma_energy_eV2": {"along a": 13.4, "along c": 28.1}}}}, "mean_resistivity_at_295_K": {"range_across_methods_as_percent_of_their_mean": 7.1, "over_copper's_in_the_same_functional": {"r²SCAN": 8.07, "PBEsol": 8.39, "RPBE": 7.7, "r²SCAN with spin–orbit coupling": 8.32}}, "convergence_in_r²SCAN_at_295_K": {"meshes": {"electrons": [16, 16, 8], "phonons": [4, 4, 2], "scattering": [16, 16, 8]}, "compared_with": "only a scattering mesh of half the divisions", "largest_change_of_the_resistivity_along_an_axis_percent": -0.6}, "run_times": ["r²SCAN relaxation of the crystal, with a search for lower electronic states, in the DFT code (4 atoms): 68 s on 32 vCPUs (AMD EPYC).", "PBEsol relaxation of the crystal, with a search for lower electronic states, in the DFT code (4 atoms): 39 s on 32 vCPUs (Intel Xeon).", "RPBE relaxation of the crystal, with a search for lower electronic states, in the DFT code (4 atoms): 151 s on 32 vCPUs (Intel Xeon).", "r²SCAN phonons and phonon-limited resistivity, in the DFT code, 2 runs (4 atoms): 311 to 460 s each on 32 vCPUs (AMD EPYC, Intel Xeon).", "PBEsol phonons and phonon-limited resistivity, in the DFT code, 2 runs (4 atoms): 211 to 417 s each on 32 vCPUs (AMD EPYC, Intel Xeon).", "RPBE phonons and phonon-limited resistivity, in the DFT code, 2 runs (4 atoms): 247 to 460 s each on 32 vCPUs (Intel Xeon).", "r²SCAN with spin–orbit coupling phonons and phonon-limited resistivity, in the DFT code, 2 runs (4 atoms): 827 to 1,071 s each on 32 vCPUs (AMD EPYC)."]}